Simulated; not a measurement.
{"formula": "Na2ZnGeO4", "space_group": "Pc", "property": "large polarons", "method": {"name": "r²SCAN, by Fröhlich's model and Feynman's solution of it, from the band masses, the Born charges and the vibrations at Γ", "program": "dft", "known_error": "In our tests on six simple semiconductors and halides, the electrons' coupling lay within 20% of the value that follows from measurements in five (listed by Devreese, arXiv:cond-mat/0004497) and was half of it in CuCl (whose measured phonon we took from memory), and holes, edges of d or f bands and compounds of Pb, Bi or Po weren't tested."}, "notes": ["Masses are in electron masses, at the polar phonons' energy from each band edge, and α is the Fröhlich coupling. The model leaves out short-range forces, which can trap a carrier whatever its α.", "Here k is in the reciprocal vectors of the cell that is given.", "The remaining notes are on the crystal's structure and ground state.", "The gap in r²SCAN is typically 20 to 30% too narrow, by our tests."], "caution": "Some of these results are doubtful; see the notes after them.", "structure": {"cell": {"a": 5.314, "b": 5.573, "c": 8.9, "beta": 126.57}, "sites": [["Na", "2a", 0, 0.1793, 0], ["Na", "2a", 0.2526, 0.3197, 0.7552], ["Zn", "2a", 0.5157, 0.1864, 0.5054], ["Ge", "2a", 0.7675, 0.3157, 0.2527], ["O", "2a", 0.1222, 0.2939, 0.2784], ["O", "2a", 0.4788, 0.1544, 0.0501], ["O", "2a", 0.658, 0.3795, 0.7268], ["O", "2a", 0.8331, 0.206, 0.4584]], "relaxed_in": "r²SCAN", "starting_structure": "a measured one from the Crystallography Open Database"}, "values": {"electron_frohlich_coupling": 1.7, "electron_polaron_binding_meV": 110, "electron_polaron_mass_m_e": 0.52, "hole_frohlich_coupling": null, "hole_polaron_binding_meV": null, "hole_polaron_mass_m_e": null, "mean_longitudinal_polar_phonon_meV": 63}, "ground_state": {"method": "r²SCAN", "program": "dft", "energy_above_hull_meV_per_atom": 0, "magnetic_order": "none"}, "notes_on_the_results": {"notes": ["ε∞ is 2.88 and ε₀ is 6.10, and 1/ε∞ − 1/ε₀, as a mean over directions, is 0.183. The longitudinal polar modes that screen most lie between 33 and 98 meV.", "Electrons, at Γ: the conductivity mass is 0.38, and α uses ⟨√m⟩² = 0.38. Summed over the polar modes, α is 1.70, and with a mean phonon of 63 meV the length √(ħ/2mω) is 12.6 Å. The polaron is bound by 110 meV, and its mass is 0.52.", "Holes, at a point near k = (0.21, 0.5, −0.05): the conductivity mass is 5.0, and α uses ⟨√m⟩² = 6.1. Summed over the polar modes, α is 6.81, and with a mean phonon of 63 meV the length √(ħ/2mω) is 3.2 Å. The polaron is bound by 493 meV, and its mass is 290. With the band's anisotropy, the coupling is taken to add to the polaron's mass as α = 8.88 would in a round band. By direction and band, the masses run from about 3.2 to 29 or more, so one mass stands for them only roughly. The polaron's binding and mass are unsure, since so strongly coupled a carrier may well trap itself and hop, which a large polaron's model doesn't describe. None of these numbers for the holes counts as a value, since in r²SCAN another valley at the zone-boundary point k = (0.5, 0.5, 0), or a flat stretch of the band, lies within 0.05 eV of their edge, and the model leaves that out."]}, "run_times": {"this_property": ["r²SCAN DFPT Γ-point phonons, permittivity and Born charges with their ground state (16 atoms, 48 k-points, further k-points of its own for the field's response): 1.8 min on 4 vCPUs (AMD EPYC 9R45).", "r²SCAN single point with band energies, 2 runs (16 atoms, 48 k-points): 16 s (bands at 197 k-points) and 19 s (bands at 105 k-points) on 16 vCPUs (AMD EPYC).", "r²SCAN single point with band energies, 4 runs (16 atoms, 48 k-points): from 11 s (bands at 1 k-point) to 19 s (bands at 28 k-points) on 4 vCPUs (AMD EPYC), summing to 60 s.", "Together these used 21 vCPU-minutes."]}}